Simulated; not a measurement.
{"formula": "Sr3GeO", "space_group": "Pnma", "property": "surface energy and band edges", "of": {"face": "(1 1 0)", "termination": "half a plane of Sr4Ge2, with Sr at 0.31 Å beneath it as cut"}, "method": {"name": "r²SCAN+rVV10 on a slab, with HSE06 for the band edges that are marked so", "program": "dft", "known_error": "In our tests on ten faces, ionisation energies were on average 0.4 eV off in HSE06 and 0.8 in r²SCAN, and up to 1.1 and 1.7 too low (MgO), and seven faces' affinities 0.3 and 0.4 eV off on average, and up to 0.9 and 1.2; the surface energy is untested."}, "notes": ["The band edges given are the crystal's own.", "The surface stress is rough: in our test on one face of a metal, it went from 0.8 to 1.9 N/m with the mesh and the thickness.", "The cut leaves half of one plane on each side, and a face that ends in a whole plane can have very different values.", "The slab is bare and stoichiometric. A learned potential (PET-OMat) chose its cut and starting positions, from which r²SCAN+rVV10 relaxed it, with its middle held. A reconstruction may have been missed."], "caution": "Some of these results are doubtful; see the notes after them.", "values": {"surface_energy_J_per_m2": 0.95, "ionisation_energy_eV": 2.4, "electron_affinity_eV": 1.86, "ionisation_energy_hse06_eV": 2.35, "electron_affinity_hse06_eV": 1.62, "work_function_eV": 2.44, "gap_at_face_eV": 0.0, "tensile_surface_stress_averaged_over_directions_N_per_m": 0.3, "outer_atoms_move_out_from_slab_middle_A": {"Ge": -0.22, "Sr": {"least": -0.31, "greatest": -0.16}}}, "structure": {"cell": {"a": 7.109, "b": 10.06, "c": 7.109}, "sites": [["Sr", "4c", 0.0073, 0.25, 0.0575], ["Sr", "8d", 0.2234, 0.0297, 0.7231], ["Ge", "4c", 0.4805, 0.25, -0.0046], ["O", "4a", 0, 0, 0]], "relaxed_in": "r²SCAN+rVV10", "starting_structure": "a measured one from the Crystallography Open Database", "slab": {"atoms": 60, "thickness_A": 17.4, "surface_cell": {"a": 7.11, "b": 12.32, "gamma": 90.0}}}, "ground_state": {"method": "r²SCAN+rVV10", "program": "dft", "energy_above_hull_meV_per_atom": 0, "magnetic_order": "none"}, "notes_on_the_results": {"notes": ["The face has states of its own at the Fermi level. Moments or a larger reconstruction could open a gap and lower the energy.", "HSE06 was run on a mesh that is coarse for a slab with no gap, so its band edges are less sure.", "The cut breaks 9.1 Sr–Ge (3.21 to 3.56 Å) and 6.9 Sr–O (2.54 to 2.55 Å) bonds per nm², besides 2.3 Sr–Ge (3.77 Å) contacts, for the two new faces together.", "The remaining notes are on the crystal's structure and ground state.", "At its size, the gap in r²SCAN+rVV10 is typically 20 to 40% too narrow, by our tests, and can be under half the real one."]}, "run_times": {"this_property": ["The learned potential PET-OMat, first guess at the structure, which DFT may not use (20 atoms): 12 s on 4 vCPUs (Intel Xeon).", "The learned potential PET-OMat, screening and relaxations of candidate slabs, 4 runs (at most 128 atoms): from 53 s (1 face) to 7.7 min (12 faces) on 16 vCPUs, summing to 11 min.", "r²SCAN+rVV10 relaxation in a fixed cell, 6 runs (cell with vacuum): from 3.6 min (40 atoms, 18 k-points, 2 steps) to 35 min (60 atoms, 18 k-points, 8 steps) on 16 vCPUs, summing to 80 min.", "r²SCAN+rVV10 single point, 14 runs: from 9 s (20 atoms, 60 k-points) to 6.1 min (60 atoms, 40 k-points, cell with vacuum) on 16 vCPUs, summing to 27 min.", "r²SCAN+rVV10 single point with band energies, 2 runs (60 atoms, bands at 14 k-points, cell with vacuum): 7.8 min (12 k-points) and 11 min (40 k-points) on 16 vCPUs (AMD EPYC).", "r²SCAN+rVV10 single point with band energies (20 atoms, 32 k-points, bands at 1 k-point): 23 s on 4 vCPUs (AMD EPYC).", "HSE06 single point (20 atoms, 32 k-points): 99 s on 32 vCPUs (Intel Xeon).", "HSE06 single point, 2 runs (40 atoms, 6 k-points, cell with vacuum): 19 to 74 min each on 16 vCPUs.", "Together these used 62 vCPU-hours.", "These runs were for 4 cuts of its faces together."]}}